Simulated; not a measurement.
{"formula": "Nb4Co5As5", "space_group": "I-4", "property": "spin–orbit splittings at the band edges", "method": {"name": "r²SCAN with spin–orbit coupling", "program": "dft", "known_error": "In our tests on 11 semiconductors with no atom heavier than tellurium, r²SCAN's split-off energies were typically 5% under the measured ones (in Carrier and Wei, arXiv:cond-mat/0403409), while its gaps are usually too narrow, and its spin splittings have had only one test against measurement (Sakano et al., arXiv:1205.3005)."}, "notes": ["The bands, and so the gap, were made self-consistent with spin–orbit coupling, with no atom moved.", "Coordinates of k are in the reciprocal axes of the conventional cell.", "The remaining notes are on the crystal's structure and ground state.", "The gap in r²SCAN is typically 20 to 30% too narrow, by our tests."], "values": {"r²SCAN_gap_without_the_coupling_eV": 1.26, "r²SCAN_gap_with_the_coupling_eV": 1.25, "valence_top_at": "near k = (0, 0, 0.58)", "conduction_bottom_at": "zone-boundary point k = (1, 0, 0)", "valence_spin_splitting_meV": 0, "conduction_spin_splitting_meV": 0, "conduction_spin_splitting_coefficient_α_eV_Å": "under 0.05"}, "structure": {"cell": {"a": 8.86, "c": 5.655}, "sites": [["Nb", "8g", 0.098, 0.2004, 0.2522], ["Co", "2a", 0, 0, 0], ["Co", "8g", 0.106, 0.7093, 0.4871], ["As", "2c", 0, 0.5, 0.25], ["As", "8g", 0.0944, 0.2127, 0.7516]], "relaxed_in": "r²SCAN", "starting_structure": "a calculated one from the Open Quantum Materials Database"}, "ground_state": {"method": "r²SCAN", "program": "dft", "energy_above_hull_meV_per_atom": 0, "magnetic_order": "none"}, "notes_on_the_results": {"notes": ["Without the coupling, neither edge is a threefold level that lies clear of the other bands, so no split-off energy is given.", "Spins at the valence edge: the band's two branches lie within 1 meV of each other. The edge is a valley away from the k-points at which time reversal makes them meet, so it has no linear coefficient. Of such points the band comes nearest to the edge at the zone-boundary point k = (0.5, 0, 0.5), 26 meV lower, near which its branches part by 2αk, with α of 0.08 eV Å roughly along [0 2 −3] and next to nothing across it.", "Spins at the conduction edge: the band's two branches lie within 1 meV of each other. Near the zone-boundary point k = (1, 0, 0) they have no splitting that is linear in k, or one with a coefficient under 0.05 eV Å. The fit gives about 0.026, which is too small to be resolved here."]}, "run_times": {"this_property": ["r²SCAN+SOC single point with band energies (14 atoms, 45 k-points, with a search for the band edges over many further k-points): 91 s on 16 vCPUs (AMD EPYC)."]}}